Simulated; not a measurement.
{"formula": "BiSn4Te5", "space_group": "I4/m", "property": "electric field gradients and quadrupole couplings", "method": {"name": "r²SCAN+rVV10", "program": "dft", "known_error": "In our tests on 74 crystals, 83 quadrupole couplings of various elements lay typically 10% from the measured ones, and within 25% four times in five, though small ones can be far off."}, "notes": ["The gradients are for atoms at rest. Vzz is the tensor's principal value of largest size. A coupling is the size of eQVzz/h, for the isotope's tabulated quadrupole moment Q (Stone, IAEA, INDC(NDS)-0833, 2021, and for Bi arXiv:2503.19488). A site's number counts its element's sites in the structure's order. The gradients are calculated with harder PAW data than usual, which can change the gradients at elements other than Bi by about a tenth.", "Spin–orbit coupling is left out, which can move the gradients at and beside Bi, Sn and Te. In our tests it moved some heavy elements' by next to nothing, and Bi's in Bi₂Se₃ by over half."], "caution": "Some of these results are doubtful; see the notes after them.", "structure": {"cell": {"a": 10.018, "c": 6.37}, "sites": [["Bi", "2a", 0, 0, 0], ["Sn", "8h", 0.1997, 0.3996, 0], ["Te", "2b", 0, 0, 0.5], ["Te", "8h", 0.0999, 0.6985, 0]], "relaxed_in": "r²SCAN+rVV10", "starting_structure": "a calculated one from the Alexandria database"}, "values": {"sites": {"Bi": {"Vzz_1e21_V_per_m2": -38.4, "asymmetry": 0.0, "Vzz_axis": "along c (towards a neighbouring Te)", "isotope": "209Bi", "quadrupole_coupling_size_MHz": 392, "highest_NQR_line_MHz": 65.3}, "Sn": {"Vzz_1e21_V_per_m2": -1.88, "asymmetry": 0.91}, "Te1": {"Vzz_1e21_V_per_m2": 9.32, "asymmetry": 0.0}, "Te2": {"Vzz_1e21_V_per_m2": 5.25, "asymmetry": 0.53}}}, "ground_state": {"method": "r²SCAN+rVV10", "program": "dft", "energy_above_hull_meV_per_atom": 52, "magnetic_order": "none"}, "notes_on_the_results": {"notes": ["By Löwdin's projections, Bi's p orbital along the axis of Vzz holds 1.03 electrons, and the two across it 0.89 each on average. These counts move charge from anions to cations, so they compare only between sites with like neighbours, and to about 0.03 electron. In our tests an imbalance of under 0.2 electron followed the gradient poorly.", "At Sn, Te1 and Te2, a coarser mesh of k-points may change the gradient by up to a quarter, or by 0.04 × 10²¹ V/m² where it is small.", "Where the asymmetry is near 1, Vzz's sign and axis say little.", "The remaining notes are on the crystal's structure and ground state.", "Spin–orbit coupling takes the ground state's density of states at the Fermi level from 0.47 to 0.27 per eV per atom."]}, "run_times": {"this_property": ["r²SCAN+rVV10 single point with electric field gradients, 2 runs (10 atoms, 800 eV cutoff): 62 s (640 k-points) and 81 s (1,296 k-points) on 16 vCPUs (Intel Xeon).", "r²SCAN+rVV10 single point (10 atoms, 320 k-points): 22 s on 16 vCPUs (Intel Xeon).", "Together these used 44 vCPU-minutes."]}}